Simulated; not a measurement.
{"formula": "GdBi2O4Br", "space_group": "P4/mmm", "property": "lattice thermal conductivity", "of": {"temperature_K": 600}, "method": {"name": "the phonons' Boltzmann equation with three-phonon, four-phonon and isotope scattering but none by spins, and wave-like tunnelling between branches, on forces from r²SCAN", "program": "The DFT code, phono3py 4.13 and FourPhonon 1.3, with our own scripts for the force constants", "known_error": "In our test of r²SCAN near 300 K on 7 crystals with such strongly damped phonons, it was typically a factor of 1.4 from the measured value, and mostly too low. None of those was a metal or a magnet, or held hydrogen."}, "notes": ["The conductivity is a mean over directions, for the perfect lattice as it is at 0 K, whether or not that survives to this temperature.", "The force constants were fitted to the forces in 48 randomly displaced supercells, with Born charges found by perturbation theory with PBEsol, on the crystal as relaxed in that.", "The forces are those of the antiferromagnetic state that was calculated, at 0 K. Heat that the spins carry is left out, and so is their scattering of phonons. That scattering would lower the lattice's part, above all where the spins are disordered. In our test at 300 K, MnF₂, MnO and MnTe, and NiO and Fe₂O₃ with a U, came out at 0.7 to 1.4 times their measured conductivities, but Cr₂O₃ at 3.4 times.", "The strongest bonds set the cubic forces' share, which says little of a loosely held atom.", "The carriers' medians are weighted by the heat that each mode carries, and that of the free path needn't be the product of the other two. These medians follow whichever modes still carry the heat, so more scattering can raise them.", "The carriers' speed along a direction is only its part that way, and the figures that name no direction are of the mean.", "Branches are counted from the lowest at each wavevector.", "The phonons' mesh has 1,125 wavevectors, and a listed mode's share of the heat is that of all its equivalent wavevectors together. The modes nearest Γ also stand for the longer waves that the mesh misses, so their shares, and those of the lowest frequencies, depend on the mesh. The four-phonon rates are sampled at random, so the lifetime and share of a mode that is scattered mostly that way can be far off.", "Tunnelling between branches is in the conductivity, and is left out of the shares of the heat and of the medians.", "The heat capacity and the diffusivity too are the vibrations' alone.", "Wavevectors q are in the reciprocal axes of the conventional cell.", "The vibrations are calculated without spin–orbit coupling, which can shift them with such heavy atoms.", "The remaining notes are on the crystal's structure and ground state.", "The gap in r²SCAN is typically 20 to 30% too narrow, by our tests.", "With spin–orbit coupling a gap in r²SCAN is usually too narrow, so it needn't be nearer the real one than the gap without.", "r²SCAN can choose the wrong magnetic order, or give one to a crystal that really has none."], "caution": "Some of these results are doubtful; see the notes after them.", "values": {"conductivity_W_per_m_K": 3.1, "conductivity_by_axis_W_per_m_K": {"a": 4.3, "b": 4.3, "c": 0.75}, "isotopically_pure_conductivity_W_per_m_K": 3.1, "conductivity_in_100_nm_grains_W_per_m_K": 2.6, "conductivity_by_axis_within_one_100_nm_grain_W_per_m_K": {"a": 3.6, "b": 3.6, "c": 0.56}, "frequency_below_which_heat_is_carried_in_100_nm_grains_cm-1": {"50%": 61, "90%": 322}, "percent_of_heat_by_the_lowest_three_branches_in_100_nm_grains": 58, "lattice_thermal_diffusivity_mm2_per_s": 1.4, "isochoric_heat_capacity_MJ_per_m3_K": 2.25, "heat_carriers": {"median_free_path_nm": 16, "median_speed_km_per_s": 2.1, "median_lifetime_ps": 7.1, "percent_of_heat_capacity_that_carries_half_the_heat": 2.3}, "heat_carriers_along_the_best_direction": {"median_speed_km_per_s": 1.9, "median_lifetime_ps": 6.5, "percent_of_heat_capacity_that_carries_half_the_heat": 1.5}, "heat_carriers_along_the_worst_direction": {"median_speed_km_per_s": 1.4, "median_lifetime_ps": 22, "percent_of_heat_capacity_that_carries_half_the_heat": 0.12}, "frequency_below_which_heat_is_carried_cm-1": {"50%": 55, "90%": 307}, "percent_of_heat_by_frequency_cm-1": {"0 to 50": 48, "50 to 100": 28, "100 to 150": 8, "150 to 200": 1, "200 to 250": 1, "250 to 300": 3, "300 to 350": 5, "350 to 400": 3, "over 400": 3}, "percent_of_heat_by_branch": {"1": 20, "2": 27, "3": 18, "4": 3, "5": 2, "6": 2, "7 to 24": 27}, "modes_that_carry_the_most_heat": [{"branch": 2, "at": "q = (1/15, 0, 0)", "equivalent_wavevectors": 4, "frequency_cm-1": 17, "speed_km_per_s": 3.0, "lifetime_ps": 54, "percent_of_heat": 3.0}, {"branch": 3, "at": "q = (1/15, 0, 0)", "equivalent_wavevectors": 4, "frequency_cm-1": 25, "speed_km_per_s": 4.3, "lifetime_ps": 25, "percent_of_heat": 2.9}, {"branch": 1, "at": "q = (1/15, 0, 1/5)", "equivalent_wavevectors": 8, "frequency_cm-1": 19, "speed_km_per_s": 1.9, "lifetime_ps": 43, "percent_of_heat": 1.9}, {"branch": 3, "at": "q = (1/15, 1/15, 1/5)", "equivalent_wavevectors": 8, "frequency_cm-1": 41, "speed_km_per_s": 3.9, "lifetime_ps": 12, "percent_of_heat": 1.9}, {"branch": 2, "at": "q = (2/15, 1/15, 1/5)", "equivalent_wavevectors": 16, "frequency_cm-1": 33, "speed_km_per_s": 2.5, "lifetime_ps": 17, "percent_of_heat": 1.9}, {"branch": 3, "at": "q = (1/15, 0, 1/5)", "equivalent_wavevectors": 8, "frequency_cm-1": 30, "speed_km_per_s": 3.3, "lifetime_ps": 13, "percent_of_heat": 1.8}, {"branch": 2, "at": "q = (1/15, 0, 1/5)", "equivalent_wavevectors": 8, "frequency_cm-1": 21, "speed_km_per_s": 2.5, "lifetime_ps": 22, "percent_of_heat": 1.8}, {"branch": 2, "at": "q = (2/15, 1/15, 0)", "equivalent_wavevectors": 8, "frequency_cm-1": 30, "speed_km_per_s": 2.7, "lifetime_ps": 24, "percent_of_heat": 1.7}], "heat_capacity_weighted_anharmonic_linewidth_percent_of_frequency": 6.6, "cubic_forces_at_classical_thermal_displacements_percent_of_harmonic": 22, "four_phonon_percent_of_heat_carrying_phonons_scattering": 17, "tunnelling_percent_of_conductivity": 10}, "structure": {"cell": {"a": 3.904, "c": 9.291}, "sites": [["Gd", "1a", 0, 0, 0], ["Bi", "2h", 0.5, 0.5, 0.2694], ["O", "4i", 0, 0.5, 0.152], ["Br", "1b", 0, 0, 0.5]], "relaxed_in": "r²SCAN", "starting_structure": "a measured one from the Crystallography Open Database"}, "ground_state": {"method": "r²SCAN", "program": "dft", "energy_above_hull_meV_per_atom": 0, "magnetic_order": "antiferromagnetic"}, "notes_on_the_results": {"notes": ["The conductivity would be 29% higher without four-phonon scattering, and unchanged in the relaxation-time approximation.", "Our own correction for the longest sound waves, which phono3py's mesh samples poorly, gives 7% of the conductivity.", "The grains' walls are taken to scatter every phonon. The conductivity in grains includes 0.32 W/(m K) of tunnelling, which was calculated again with the walls' scattering added to the modes' widths. The values by axis within one grain include tunnelling.", "Tunnelling isn't calculated again for the mean values without four-phonon scattering and with one isotope of each element, but is held at 0.32 W/(m K).", "By the fitted force constants, the lowest optical mode at Γ is 57 cm⁻¹, moving the atoms mostly perpendicular to c, with 96% of its kinetic energy on Bi; and the lowest mode of the waves that double the cell, at Z, is 23 cm⁻¹, moving the atoms mostly perpendicular to c, with 69% of its kinetic energy on Bi and 23% on Gd. Under 40 cm⁻¹ the fit can be off by tens of cm⁻¹, and can hide a weak instability. A mode can be low because its atoms are heavy, so these shares needn't show which atom is held most loosely.", "At 600 K its phonons are strongly damped. Heat then also shifts their frequencies, which is left out, and can change the value by a third or more.", "A separate calculation of its harmonic spectrum, by frozen waves, found no imaginary mode at its own wavevectors."]}, "run_times": {"this_property": ["Drawing of randomly displaced supercells: 2 s on 4 vCPUs (AMD EPYC).", "r²SCAN single point, 52 runs (spin-polarised): from 18 s (48 atoms, 6 k-points) to 2.0 min (80 atoms, 12 k-points) on 16 vCPUs, summing to 42 min.", "PBEsol single point (16 atoms, 32 k-points, spin-polarised): 11 s on 4 vCPUs (AMD EPYC).", "PBEsol relaxation (16 atoms, 32 k-points, spin-polarised, 6 steps): 17 s on 4 vCPUs (AMD EPYC).", "PBEsol relaxation (16 atoms, 147 k-points, spin-polarised, 2 steps): 9 s on 16 vCPUs (AMD EPYC).", "PBEsol single point with band energies (16 atoms, 147 k-points, bands at 49 k-points, spin-polarised): 14 s on 16 vCPUs (AMD EPYC).", "PBEsol single point with band energies, 2 runs (16 atoms, 147 k-points, spin-polarised): 19 s (bands at 18 k-points) and 19 s (bands at 10 k-points) on 4 vCPUs (AMD EPYC).", "PBEsol DFPT permittivity and Born charges with their ground state (16 atoms, 100 k-points, 240-point k-mesh for the field's response in a reduced basis, spin-polarised): 4.6 min on 16 vCPUs (AMD EPYC).", "phono3py and FourPhonon, phonon Boltzmann transport with three-phonon scattering and randomly sampled four-phonon processes, after a fit of force constants to given forces (8 atoms, 1,125 three-phonon q-points): 2.8 min on 16 vCPUs (AMD EPYC).", "Together these used 13 vCPU-hours."]}}